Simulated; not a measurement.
{"formula": "Rb2Th(SH)2S2", "space_group": "C2/m", "property": "spin–orbit splittings at the band edges", "method": {"name": "r²SCAN with spin–orbit coupling", "program": "dft", "known_error": "In our tests on 11 semiconductors with no atom heavier than tellurium, r²SCAN's split-off energies were typically 5% under the measured ones (in Carrier and Wei, arXiv:cond-mat/0403409), while its gaps are usually too narrow, and its spin splittings have had only one test against measurement (Sakano et al., arXiv:1205.3005)."}, "notes": ["The bands, and so the gap, were made self-consistent with spin–orbit coupling, with no atom moved.", "The crystal has an inversion, which with time reversal keeps every level twofold, so no band's spins are split.", "The remaining notes are on the crystal's structure and ground state.", "The gap in r²SCAN+rVV10 is typically 20 to 30% too narrow, by our tests."], "structure": {"cell": {"a": 15.443, "b": 4.105, "c": 7.718, "beta": 110}, "sites": [["Rb", "4i", 0.1344, 0, 0.5791], ["Th", "2a", 0, 0, 0], ["H", "4i", 0.2285, 0, 0.0546], ["S", "4i", 0.1956, 0, 0.1953], ["S", "4i", 0.4859, 0, 0.2309]], "relaxed_in": "r²SCAN+rVV10", "starting_structure": "a calculated one from the Alexandria database"}, "values": {"r²SCAN_gap_without_the_coupling_eV": 2.91, "r²SCAN_gap_with_the_coupling_eV": 2.92, "valence_top_at": "Γ", "conduction_bottom_at": "Γ", "valence_spin_splitting_meV": 0, "valence_spin_splitting_coefficient_α_eV_Å": 0, "conduction_spin_splitting_meV": 0, "conduction_spin_splitting_coefficient_α_eV_Å": 0}, "ground_state": {"method": "r²SCAN+rVV10", "program": "dft", "energy_above_hull_meV_per_atom": 70, "magnetic_order": "none"}, "notes_on_the_results": {"notes": ["Without the coupling, neither edge is a threefold level that lies clear of the other bands, so no split-off energy is given."]}, "run_times": {"this_property": ["r²SCAN single point, 2 runs (9 atoms): 13 s (48 k-points) and 20 s (200 k-points) on 4 vCPUs (Intel Xeon).", "r²SCAN single point with band energies, 2 runs (9 atoms, 48 k-points): 7 s (bands at 5 k-points) and 29 s (bands at 88 k-points) on 4 vCPUs (Intel Xeon).", "r²SCAN+SOC single point with band energies (9 atoms, 48 k-points, with a search for the band edges over many further k-points): 14 s on 16 vCPUs (Intel Xeon).", "Together these used 8.3 vCPU-minutes."]}}